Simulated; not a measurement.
{"formula": "RaSrSmCu3O6", "space_group": "P4mm", "property": "band gap", "method": {"name": "HSE06, without phonons or spin–orbit coupling", "program": "our DFT code", "known_error": "In our tests on nine magnetic oxides of copper, HSE06's gap was always wider than the measured one, by 1.4 eV on average."}, "notes": ["Whether the gap is direct is judged in the zone of the magnetic cell, which is twice as large as the crystal's primitive cell and folds its bands.", "Real 4f levels can lie within the gap, and absorb light below it.", "HSE06 with spin–orbit coupling isn't set up here for magnets.", "Spin–orbit coupling, which is left out, may change this gap.", "The remaining notes are on the crystal's structure and ground state.", "Nearly all the compounds of Ra from which the hull is built are copies of like elements' compounds, so a missing competing phase is likelier than usual.", "Sm is calculated as trivalent, with its 4f electrons held in the core, so their moment and levels are left out. Its PAW file is pslibrary's, regenerated with an added f projector that was set by agreement with VASP.", "r²SCAN binds monovalent Cu in oxides too weakly against divalent Cu and the metal, by about 0.1 eV for each Cu atom in our test against measurement. So it makes Cu₂O unstable against CuO and Cu, though the real one is stable.", "Without a U, r²SCAN can turn an insulating oxide or halide with moments into a metal.", "r²SCAN can give a metal moments that are too large, or that the real one lacks, and can choose the wrong order."], "caution": "The crystal's structure or ground state is in some doubt; see the notes after the results.", "values": {"band_gap_eV": 1.93, "gap_type": "indirect", "least_direct_gap_eV": 2.51, "band_gap_with_spin_orbit_eV": null, "sizes_of_the_largest_moments_within_atomic_spheres_μB": {"Cu": 0.68}}, "structure": {"cell": {"a": 3.855, "c": 11.962}, "sites": [["Ra", "1a", 0, 0, 0], ["Sr", "1a", 0, 0, 0.3893], ["Sm", "1a", 0, 0, 0.6806], ["Cu", "1b", 0.5, 0.5, 0.2009], ["Cu", "1b", 0.5, 0.5, 0.5386], ["Cu", "1b", 0.5, 0.5, 0.816], ["O", "1b", 0.5, 0.5, 0.0506], ["O", "1b", 0.5, 0.5, 0.3506], ["O", "2c", 0.5, 0, 0.5537], ["O", "2c", 0.5, 0, 0.8047]], "relaxed_in": "r²SCAN", "starting_structure": "a guess, made by putting other elements into another crystal's structure, with its cell estimated from like compounds, by learned potentials and a fit to DFT's volumes"}, "ground_state": {"method": "r²SCAN", "program": "our DFT code", "energy_above_hull_meV_per_atom": 17, "band_gap_eV": 0.0, "magnetic_order_without_4f_moments": "antiferromagnetic"}, "notes_on_the_results": {"notes": ["The structure was relaxed as a metal's, since r²SCAN leaves it no gap.", "The remaining notes are on the crystal's structure and ground state.", "A further run with spin–orbit coupling ended with markedly other moments than the ground state's, which may or may not be the coupling's doing."]}, "run_times": {"this_property": ["Our DFT code, HSE06 single point with band energies, 4 runs (24 atoms, 9 k-points, spin-polarised): from 4.7 min (bands at 4 k-points) to 7.3 min (bands at 7 k-points) on 32 vCPUs (AMD EPYC), summing to 23 min."]}}